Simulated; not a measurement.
{"formula": "LaYO2Te", "space_group": "I4mm", "property": "infrared spectrum", "method": {"name": "r²SCAN, from the harmonic vibrations at Γ and the Born charges", "program": "dft", "known_error": "In our tests of r²SCAN on 200 measured infrared and Raman lines of 41 crystals, half of the frequencies were within 1.6% and nine in ten within 7%, soft ones worst, but no intensity was compared with a measurement."}, "notes": ["By symmetry, the optical modes are B1, seen in Raman spectra alone; and 3A1 + 4E, seen in both Raman and infrared spectra.", "Only a few kinds of bond are examined in naming a mode's motion, so it may also stretch others.", "The lines are at their harmonic, transverse frequencies. Stability away from Γ wasn't calculated. Intensities are areas, averaged over directions and for a mole of the formula as it's written. A relative one has the largest as 100, and is null where symmetry forbids the line. Brackets give the direction of the field that is absorbed. Only the main shares of the kinetic energy are given.", "The values leave out spin–orbit coupling.", "The remaining notes are on the crystal's structure and ground state.", "The gap in r²SCAN is typically 20 to 30% too narrow, by our tests."], "values": {"infrared_active_lines": 7, "strongest_line_cm-1": 327, "its_intensity_km_per_mol": 2815, "total_intensity_km_per_mol": 4455, "highest_polar_longitudinal_frequency_cm-1": 543, "lines": [{"frequency_cm-1": 69, "symmetry": "E (⊥ c)", "relative_intensity": 9, "raman_active": true, "kinetic_energy": "Te 67%, Y 16%"}, {"frequency_cm-1": 103, "symmetry": "A1 (∥ c)", "relative_intensity": 5, "raman_active": true, "kinetic_energy": "Te 66%, La 20%"}, {"frequency_cm-1": 138, "symmetry": "E (⊥ c)", "relative_intensity": 0, "raman_active": true, "kinetic_energy": "Y 53%, La 46%"}, {"frequency_cm-1": 223, "symmetry": "A1 (∥ c)", "relative_intensity": 0, "raman_active": true, "kinetic_energy": "Y 58%, La 41%"}, {"frequency_cm-1": 326, "symmetry": "B1", "relative_intensity": null, "raman_active": true, "kinetic_energy": "O 100%", "motion": "stretches La–O and Y–O"}, {"frequency_cm-1": 327, "symmetry": "E (⊥ c)", "relative_intensity": 100, "raman_active": true, "kinetic_energy": "O 88%", "motion": "stretches Y–O and La–O"}, {"frequency_cm-1": 423, "symmetry": "A1 (∥ c)", "relative_intensity": 45, "raman_active": true, "kinetic_energy": "O 91%", "motion": "stretches La–O and Y–O"}, {"frequency_cm-1": 464, "symmetry": "E (⊥ c)", "relative_intensity": 0, "raman_active": true, "kinetic_energy": "O 100%", "motion": "stretches Y–O and La–O"}]}, "structure": {"cell": {"a": 4.024, "c": 12.85}, "sites": [["La", "2a", 0, 0, 0], ["Y", "2a", 0, 0, 0.3224], ["O", "4b", 0, 0.5, 0.4023], ["Te", "2a", 0, 0, 0.6629]], "relaxed_in": "r²SCAN", "starting_structure": "a calculated one from the Alexandria database"}, "ground_state": {"method": "r²SCAN", "program": "dft", "energy_above_hull_meV_per_atom": 21, "magnetic_order": "none"}, "notes_on_the_results": {"notes": ["The Born charges, as means over directions and each element's atoms, are 4.27 for La, 4.27 for Y, −3.01 for O and −2.52 for Te. A line's dipole needn't follow from the mean Born charges, since their principal values run from −2.80 to −1.95 for Te."]}, "run_times": {"this_property": ["r²SCAN DFPT Γ-point phonons, permittivity and Born charges with their ground state (5 atoms, 147 k-points, further k-points of its own for the field's response): 41 s on 4 vCPUs (AMD EPYC)."]}}